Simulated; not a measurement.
{"formula": "Mn2Ni3Al", "space_group": "P-3m1", "property": "electric field gradients and quadrupole couplings", "method": {"name": "r²SCAN", "program": "our DFT code", "known_error": "In our tests on 74 crystals, none a known magnet or with a U, 83 quadrupole couplings lay typically 10% from the measured ones, but small ones can be far off, and in four salts with nearly degenerate d orbitals Fe's Mössbauer splittings were mostly 1.6 to 3 times too large."}, "notes": ["The gradients are for atoms at rest. Vzz is the tensor's principal value of largest size. A coupling is the size of eQVzz/h, for the isotope's tabulated quadrupole moment Q (Stone, IAEA, INDC(NDS)-0833, 2021). A site's number counts its element's sites in the structure's order.", "The gradients are those of the magnetic state, whose order, uneven filling of the orbitals or slight distortion can give a site a gradient or an asymmetry that the structure's symmetry forbids. Where it makes a site's atoms differ, the largest is given. An NQR line leaves out the hyperfine field of that order, which would split it.", "The remaining notes are on the crystal's structure and ground state.", "r²SCAN can give a metal moments that are too large, or that the real one lacks, and can choose the wrong order.", "r²SCAN's large moments on Mn made several metals' volumes over 5% too large in our tests."], "caution": "Some of these results are doubtful; see the notes after them.", "values": {"sites": {"Mn1": {"Vzz_1e21_V_per_m2": -0.46, "asymmetry": 0.0, "isotope": "55Mn", "quadrupole_coupling_size_MHz": 3.66, "highest_NQR_line_MHz": 1.1}, "Mn2": {"Vzz_1e21_V_per_m2": null}, "Mn3": {"Vzz_1e21_V_per_m2": null}, "Ni1": {"Vzz_1e21_V_per_m2": null}, "Ni2": {"Vzz_1e21_V_per_m2": null}, "Ni3": {"Vzz_1e21_V_per_m2": 0.4, "asymmetry": 0.0, "isotope": "61Ni", "quadrupole_coupling_size_MHz": 1.55, "highest_NQR_line_MHz": 0.776}, "Al": {"Vzz_1e21_V_per_m2": 0.1, "asymmetry": 0.0, "Vzz_axis": "along c (towards a neighbouring Ni)", "isotope": "27Al", "quadrupole_coupling_size_MHz": 0.37, "highest_NQR_line_MHz": 0.111}}}, "structure": {"cell": {"a": 4.09, "c": 10.042}, "sites": [["Mn", "1a", 0, 0, 0], ["Mn", "1b", 0, 0, 0.5], ["Mn", "2d", "1/3", "2/3", 0.1688], ["Ni", "2c", 0, 0, 0.2514], ["Ni", "2d", "1/3", "2/3", 0.4179], ["Ni", "2d", "1/3", "2/3", 0.9164], ["Al", "2d", "1/3", "2/3", 0.6657]], "relaxed_in": "r²SCAN", "starting_structure": "a calculated one from the Alexandria database"}, "ground_state": {"method": "r²SCAN", "program": "our DFT code", "energy_above_hull_meV_per_atom": 11, "magnetic_order": "ferromagnetic"}, "notes_on_the_results": {"notes": ["In 10²¹ V/m², Vzz comes out as +0.2 (asymmetry 0.00) at Mn2, −0.12 (asymmetry 0.00) at Mn3, −0.23 (asymmetry 0.00) at Ni1 and −0.14 (asymmetry 0.00) at Ni2. That isn't given as a value, since it changes much with the k-points.", "At Al, a coarser mesh of k-points changes the gradient by 11%.", "By Löwdin's projections, Al's p orbital along the axis of Vzz holds 0.97 electrons, and the two across it 0.97 each on average. These counts move charge from anions to cations, so they compare only between sites with like neighbours, and to about 0.03 electron. In our tests an imbalance of under 0.2 electron followed the gradient poorly.", "The gradient at Ni3 is less sure than the known error says. In our repeats of gradients over 0.3 × 10²¹ V/m² that passed our other checks, our DFT code's and VASP's sizes differed by over a quarter at 17 of 48 sites of Ni and 12 of 44 of Ir, against 4% of all others.", "At Mn1 and Ni3, a coarser mesh of k-points may change the gradient by up to a quarter, or by 0.04 × 10²¹ V/m² where it is small."]}, "run_times": {"this_property": ["Our DFT code, r²SCAN single point with electric field gradients, 2 runs (12 atoms, spin-polarised): 22 s (576 k-points) and 62 s (1,701 k-points) on 16 vCPUs (AMD EPYC).", "Our DFT code, r²SCAN single point (12 atoms, 576 k-points, spin-polarised): 34 s on 16 vCPUs (AMD EPYC).", "Together these used 31 vCPU-minutes."]}}